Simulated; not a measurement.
{"formula": "CrRh4ZnGa2", "space_group": "P4/mmm", "property": "Bader charges", "method": {"name": "r²SCAN, with Bader's analysis of the density", "program": "our DFT code", "known_error": "In our tests on over 100 crystals, our DFT code's and VASP's mean charges of an element differed by 0.01 e in the median, and by about 0.3 e at most, in perchlorates, where our DFT code's match a calculation with all the electrons."}, "notes": ["A Bader charge is not an oxidation state: in a salt it's usually smaller, and in an alloy it also counts how the atoms share the space.", "Our own script averages the atoms' charges, and gives any maximum of the density on a bond between two like atoms of a non-metal or metalloid to those atoms.", "Electrons between the atoms, as in an electride, count as an atom's unless the density has a maximum there.", "The remaining notes are on the crystal's structure and ground state.", "r²SCAN can give a metal moments that are too large, or that the real one lacks, and can choose the wrong order."], "structure": {"cell": {"a": 4.234, "c": 6.001}, "sites": [["Cr", "1a", 0, 0, 0], ["Rh", "4i", 0, 0.5, 0.2496], ["Zn", "1d", 0.5, 0.5, 0.5], ["Ga", "1b", 0, 0, 0.5], ["Ga", "1c", 0.5, 0.5, 0]], "relaxed_in": "r²SCAN", "starting_structure": "a calculated one from the Open Quantum Materials Database"}, "values": {"mean_charges_e": {"Cr": 1.0, "Rh": -0.66, "Zn": 0.5, "Ga": 0.58}, "mean_basin_volumes_Å3": {"Cr": 9.6, "Rh": 16.4, "Zn": 10.3, "Ga": 11.1}}, "ground_state": {"method": "r²SCAN", "program": "our DFT code", "energy_above_hull_meV_per_atom": 0, "magnetic_order": "antiferromagnetic"}, "run_times": {"this_property": ["Our DFT code, r²SCAN single point with Bader charges (16 atoms, 432 k-points, spin-polarised): 38 s on 16 vCPUs (AMD EPYC)."]}}